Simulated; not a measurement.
{"formula": "MgSe", "space_group": "P6_3mc", "property": "spin–orbit splittings at the band edges", "method": {"name": "r²SCAN with spin–orbit coupling", "program": "dft", "known_error": "In our tests on 11 semiconductors with no atom heavier than tellurium, r²SCAN's split-off energies were typically 5% under the measured ones (in Carrier and Wei, arXiv:cond-mat/0403409), while its gaps are usually too narrow, and its spin splittings have had only one test against measurement (Sakano et al., arXiv:1205.3005)."}, "notes": ["The bands, and so the gap, were made self-consistent with spin–orbit coupling, with no atom moved.", "The remaining notes are on the crystal's structure and ground state.", "A real form can lie above another if it is made at high pressure or temperature. DFT can also misrank two forms, as r²SCAN puts rutile above anatase, and hcp Co above bcc.", "The gap in r²SCAN+rVV10 is typically 20 to 30% too narrow, by our tests."], "values": {"r²SCAN_gap_without_the_coupling_eV": 3.4, "r²SCAN_gap_with_the_coupling_eV": 3.3, "valence_top_at": "Γ", "conduction_bottom_at": "Γ", "valence_split_off_energy_eV": 0.38, "valence_spin_splitting_meV": 1, "valence_spin_splitting_coefficient_α_eV_Å": 0.07, "conduction_spin_splitting_meV": 0, "conduction_spin_splitting_coefficient_α_eV_Å": "under 0.05"}, "measured": ["Measured on MgSe (zincblende, F-43m): band gap 4.0 eV."], "structure": {"cell": {"a": 4.208, "c": 6.791}, "sites": [["Mg", "2b", "1/3", "2/3", 0], ["Se", "2b", "1/3", "2/3", 0.3787]], "relaxed_in": "r²SCAN+rVV10", "starting_structure": "a calculated one from the Materials Project"}, "ground_state": {"method": "r²SCAN+rVV10", "program": "dft", "energy_above_hull_meV_per_atom": 19, "magnetic_order": "none"}, "notes_on_the_results": {"notes": ["Without the coupling, the valence edge at Γ has three levels within 70 meV. With it, the second pair of levels there lies 50 meV lower than the first, and the third 411 meV lower. That fits one threefold level which the crystal field has split, with a split-off energy of 382 meV, though the levels' orbitals weren't examined.", "Without the coupling, the conduction edge isn't a threefold level that lies clear of the other bands, so it gets no split-off energy.", "Spins at the valence edge: the band's two branches lie 1.3 meV apart. The edge lies 0.009 Å⁻¹ from Γ, where time reversal makes them meet, and under 1 meV higher than the band there. Near Γ they part by 2αk, with a linear coefficient α of 0.07 eV Å across [0 0 1] and next to nothing along it. The spins circle round the point at right angles to k, in Rashba's pattern. Their component along any one axis makes up at most 50% of their squared length, with each direction of k weighted by its splitting squared.", "Spins at the conduction edge: the band's two branches lie within 1 meV of each other. Near Γ they have no splitting that is linear in k, or one with a coefficient under 0.05 eV Å.", "The remaining notes are on the crystal's structure and ground state.", "The crystal lies 19 meV per atom above another structure of this formula, a measured one (COD 9008673) in space group Fm-3m."]}, "run_times": {"this_property": ["r²SCAN single point, 2 runs (4 atoms): 3 s (144 k-points) and 4 s (486 k-points) on 4 vCPUs (AMD EPYC).", "r²SCAN single point with band energies, 2 runs (4 atoms, 144 k-points): 2 s (bands at 3 k-points) and 5 s (bands at 64 k-points) on 4 vCPUs (AMD EPYC).", "r²SCAN+SOC single point with band energies (4 atoms, 144 k-points, with a search for the band edges): 12 s on 16 vCPUs (AMD EPYC).", "Together these used 4.1 vCPU-minutes."]}}